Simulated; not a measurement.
{"formula": "Y2ZrGaN", "space_group": "P4/mmm", "property": "optical response and colour of a metal", "method": {"name": "r²SCAN", "program": "dft", "known_error": "In our tests on 21 metals, its reflectance near 633 nm missed the measured one by 4 percentage points in the median, but by 19 to 28 in copper, TiN and AuAl₂, and in an earlier test by 38 in VN."}, "notes": ["The spectrum is that of independent particles, without local fields or spin–orbit coupling. The free electrons' damping isn't calculated, but taken as 0.1 eV. The transitions between bands are smeared by 0.1 eV, and their lifetimes, which would smooth peaks and dips, are left out.", "A reflectance is a flat surface's at normal incidence, and the colour is that of its mirror reflection in daylight. They and ε are means over polarisations. The film is free-standing and has that mean ε, and the sunlight is AM1.5G. The sphere is far smaller than the wavelength, and a value for a range is a mean over photon energy.", "These are the figures of the magnetic order that is given, and can change much with that order. The plasma energy and colour can be far off if the moments are false.", "The lowest plasmon is taken as the first energy at which ε₁ rises through zero with an ε₂ under 2, or under 5 if that zero is sharp. The strongest peak of energy loss can lie far higher. Over 8 eV ε₁ often grazes zero, so the plasmon can be many eV wide, and another zero could have counted. Its energy hasn't been tested against measurement."], "caution": "The crystal's structure or ground state is in some doubt; see the notes after the results.", "structure": {"cell": {"a": 4.753, "c": 4.421}, "sites": [["Y", "2e", 0, 0.5, 0.5], ["Zr", "1a", 0, 0, 0], ["Ga", "1c", 0.5, 0.5, 0], ["N", "1b", 0, 0, 0.5]], "relaxed_in": "r²SCAN", "starting_structure": "a calculated one from the Alexandria database"}, "values": {"unscreened_plasma_energy_of_free_electrons_eV": 3.36, "polarisation_of_plasmon_and_onset": "none, as they are those of the mean ε", "lowest_plasmon_eV": 14.27, "interband_onset_eV": null, "reflectance_percent": {"450 nm": 54, "550 nm": 54, "633 nm": 54, "650 nm": 54}, "permittivity_at_633_nm": {"ε1": 5.6, "ε2": 23}, "interband_ε2": {"0.5 eV": 13, "0.75 eV": 13, "1 eV": 10, "1.25 eV": 16, "1.5 eV": 20, "2 eV": 23, "3 eV": 12, "5 eV": 7.5}, "colour_CIELAB": {"L*": 79, "a*": -2, "b*": 0, "C*": 2}, "sunlight_absorbed_by_an_opaque_piece_percent": 49, "daylight_through_a_10_nm_film_percent": 19, "width_of_hyperbolic_range_eV": 0.0, "absorption_of_a_small_sphere_in_water_um2_per_um3": {"400 to 700 nm": 14, "700 to 1350 nm": 3.9}, "mean_interband_ε2_from_800_to_2500_nm": 14}, "ground_state": {"method": "r²SCAN", "program": "dft", "energy_above_hull_meV_per_atom": 109, "magnetic_order": "antiferromagnetic"}, "notes_on_the_results": {"notes": ["The free electrons' plasma energy is 3.36 eV (3.3 across c and 3.4 along c). The mean ε₁ first rises through zero at 0.74 eV, but with an ε₂ of 16 that is too damped to count as a plasmon. The lowest zero that is sharp, or has little loss, is the plasmon at 14.27 eV.", "Up to 8 eV, the mean ε₂ of the transitions between bands has a local peak of 27 at 1.8 eV. It is already over 1 at 0.3 eV, the lowest energy that is looked at, so no onset is given. A clear window, in which it stays under 1 just above the plasmon, is looked for only where the plasmon lies under 5 eV.", "At 633 nm, by axis, ε is 9.0 + 24i across c and −1.2 + 23i along c. Depending on the polarisation, it reflects 52% across c and 57% along c, a contrast of 5 points.", "The absorption of a small sphere of it in water has no strong, clear peak between 0.5 and 5 eV, but rises to 66 μm² per μm³ by 5 eV. The sphere's plasmon needs ε₁ near −3.5 and a small ε₂.", "From 4.15 eV to 5.02 eV, ε₁ is negative for one polarisation and positive for another, and that is the widest of several such stretches. But to count as hyperbolic it has to be larger in size than ε₂ in both, and no such range is 0.05 eV wide. Within that stretch it comes nearest at 4.54 eV, where ε is −2.2 + 7.4i across c and 2.2 + 7.2i along c.", "The remaining notes are on the crystal's structure and ground state.", "Only some starts reach its moments, and DFT often gives such a metal moments that the real one lacks, so this one's may not be real."]}, "run_times": {"this_property": ["r²SCAN single point with independent-particle optics (10 atoms, 432 k-points, 142 bands, k·p interpolation between the k-points, spin-polarised): 2.3 min on 4 vCPUs (AMD EPYC)."]}}